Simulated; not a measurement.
{"material": "amorphous SiO₂/largely crystalline HfO₂ with an oxide layer of 75% Lu and 25% Sc", "family": "dipole layers between amorphous silica and largely crystalline hafnia", "design": {"dopant": "Sc", "codopant": "Lu", "share": 75}, "added_cations_1e14_per_cm2": {"Lu": 5.44, "Sc": 1.81}, "method": "Learned potentials made this structure. NEP89 quenched the two films, and PET-MAD relaxed them, and then, with every mass set to 25 u, melted the middle of the stack at 5000 K, held it at 3200 K for 4.5 ps, cooled it to 1400 K in 9 ps and then to 100 K, and relaxed it. r²SCAN at 500 eV (PAW, Γ point, dipole correction) then relaxed it for up to 12 steps, towards 0.12 eV/Å. Atoms tagged 0 stayed where the potentials put them, and those tagged 2 moved as one body. The undoped stacks' and crystalline oxides' values were calculated beforehand in the DFT code, with the same PAW files. A threshold shift is the vacuum step of a blank, which is the same stack with a layer of HfO₂, less this stack's.", "check_against_measurements": "This method missed its check: for six elements, differences between mean shifts were 0.32 V off, where 0.25 was allowed and predicting no change gives 0.44. That supports a large change's direction, and not its size. The other quantities are unchecked. No measured shift was compared for Lu. Measured with Sc alone, in other stacks: −0.05 V for a whole film of its oxide, with fixed charge taken out (Adachi et al., ECS Transactions 11(4), 157, 2007).", "limits": "There is no silicon channel, gate metal or fixed charge, and the layer was put at the interface by hand. The potentials have no explicit long-range electrostatics. PET-MAD's energies favour large dipoles more than r²SCAN's do, so it probably exaggerates differences between layers. The slab's free faces can set its gap. The melt's height is fixed by an assumed volume for each oxide, which the added thickness mostly repeats.", "note": "This is one small glass. Its step scatters from glass to glass by 0.6 to 1.2 V, depending on the layer, so only the mean of many is a prediction. A state's shares are as the DFT code divides it among the atoms, and another division would give other shares.", "zero_of_the_shifts": "The blank only adds HfO₂ to HfO₂, which should shift nothing, yet its vacuum step lies 0.26 ± 0.05 V from that of the stack with no layer, for an unknown cause. So the zero of these shifts is unsure by about that much, and those from the blank were mostly more negative than the measured ones. This layer's mean shift is negative from the blank and positive from the stack with no layer, so the calculation doesn't show which way it moves a threshold.", "threshold_shift_of_all_cells_V": {"mean": -0.256, "standard_error": 0.078, "cells": 124, "mean_from_the_stack_with_no_layer": 0.012}, "r2SCAN": {"vacuum_step_hafnia_less_silica_eV": 0.564, "slab_gap_eV": 2.927, "highest_filled_state_shares": {"O": 0.95, "Si": 0.0, "Hf": 0.05, "Lu": 0.0, "Sc": 0.0}, "lowest_empty_state_shares": {"O": 0.23, "Si": 0.01, "Hf": 0.02, "Lu": 0.06, "Sc": 0.68}, "threshold_shift_V": -1.859, "largest_force_left_eV_per_angstrom": 0.094, "dopants": {"Lu": {"effective_coordination_number": 4.65, "oxygen_bond_angstrom": 2.184, "share_of_its_oxygens_on_Si": 0.38, "share_of_its_oxygens_on_Hf": 0.52}, "Sc": {"effective_coordination_number": 3.92, "oxygen_bond_angstrom": 2.011, "share_of_its_oxygens_on_Si": 0.25, "share_of_its_oxygens_on_Hf": 0.62}}, "Si_O_Si_bridges": 42, "oxygens_on_one_Si": 12, "O_O_bonds": 0}, "structure_from_the_learned_potentials": {"cell_angstrom": [10.5, 10.5, 29.0], "elements": "O O Si O O O O Si O O O Si O O O Si O Si Si O O O O O O O Si O Si Si O O O Si O O Si O Si O Si O O O O Si O O Si O Si O O O O Si O O Si O O Si Si O O Si Si O Si Si O O O O Hf O O O O O O O O O Hf Hf O Hf Hf O O Hf O Hf O O O Hf O Hf Hf O O O O O O Hf Hf O O O Hf Hf O O Hf O Hf O O Hf O O O Hf O O O O Hf Hf O Hf O O O Hf O O O O Hf Hf O Lu Lu O O O Lu O O O Sc Lu O Sc O O O Lu O Lu", "tags": "10001001100001100100101100100110101011111001100111110011100001001111001122121112221222121112211211212121222122111212121122221221111222112111212111111111111111111111", "positions_angstrom": [[6.392, 8.986, 9.878], [10.329, 9.98, 5.435], [3.38, 1.358, 6.138], [6.757, 5.049, 8.332], [0.602, 9.371, 10.026], [6.169, 8.656, 5.635], [4.841, 9.188, 7.817], [3.492, 9.455, 11.982], [6.258, 3.16, 14.113], [3.032, 5.545, 5.21], [8.821, 7.913, 5.511], [7.364, 7.682, 6.178], [7.902, 3.769, 6.363], [8.463, 7.41, 10.157], [3.548, 2.022, 10.47], [0.332, 0.782, 6.254], [10.494, 8.426, 7.544], [4.356, 2.04, 9.045], [10.331, 9.633, 8.633], [9.469, 2.91, 8.359], [9.01, 4.664, 10.168], [4.723, 3.605, 8.959], [4.308, 5.793, 9.995], [5.456, 0.85, 9.233], [10.488, 4.592, 6.655], [1.016, 7.548, 5.244], [10.161, 3.614, 9.673], [3.54, 8.05, 5.873], [9.413, 3.357, 6.799], [5.246, 6.512, 16.592], [8.005, 1.132, 13.525], [0.295, 0.471, 7.857], [0.126, 2.761, 10.925], [10.304, 8.426, 5.913], [4.217, 8.432, 12.952], [1.853, 0.997, 5.818], [0.378, 9.138, 11.597], [8.225, 5.892, 12.294], [4.225, 1.814, 11.948], [8.126, 3.278, 12.211], [9.501, 0.497, 13.675], [9.912, 2.078, 5.931], [6.963, 6.157, 5.875], [6.386, 4.611, 10.839], [0.926, 4.567, 9.152], [3.625, 4.202, 5.976], [1.872, 6.428, 7.376], [1.901, 8.938, 12.183], [7.762, 8.5, 9.194], [3.909, 9.495, 10.404], [5.542, 4.909, 9.46], [9.963, 10.234, 12.315], [3.558, 1.579, 7.745], [3.666, 2.724, 5.287], [5.858, 1.721, 11.998], [5.106, 9.75, 9.308], [3.583, 0.472, 12.578], [4.324, 0.111, 5.671], [2.386, 6.914, 5.892], [5.187, 4.408, 6.344], [7.48, 7.823, 7.778], [8.595, 7.408, 11.777], [4.714, 9.126, 6.216], [2.556, 3.998, 7.2], [7.591, 8.443, 12.404], [7.913, 4.63, 11.315], [7.023, 2.309, 12.995], [3.759, 3.192, 12.651], [6.7, 4.818, 6.721], [1.29, 4.928, 7.612], [10.222, 7.696, 12.051], [8.758, 9.764, 9.019], [6.408, 5.829, 23.725], [1.158, 8.583, 21.965], [1.058, 0.308, 16.098], [1.15, 5.856, 21.774], [8.933, 4.534, 17.446], [0.591, 10.379, 17.943], [8.09, 7.378, 19.363], [4.662, 8.585, 21.953], [4.661, 0.61, 21.768], [6.409, 0.579, 23.721], [9.412, 4.088, 14.664], [2.906, 5.831, 23.719], [9.911, 9.703, 22.262], [8.157, 1.866, 23.358], [1.883, 4.984, 17.55], [8.157, 7.115, 23.355], [0.945, 0.989, 19.677], [3.388, 3.799, 15.547], [3.761, 5.727, 12.984], [4.658, 1.868, 23.352], [4.657, 3.334, 21.963], [4.753, 0.916, 19.522], [6.581, 4.532, 20.027], [9.908, 8.268, 23.79], [6.459, 9.895, 20.174], [8.111, 0.621, 19.469], [6.406, 8.27, 23.777], [4.82, 5.259, 19.526], [4.658, 7.12, 23.347], [4.917, 7.18, 19.391], [6.406, 3.02, 23.786], [4.119, 2.488, 18.484], [1.154, 3.331, 21.962], [9.905, 5.826, 23.725], [8.164, 8.58, 21.965], [6.396, 8.334, 18.913], [9.904, 4.45, 22.255], [9.905, 3.018, 23.783], [5.07, 5.219, 17.521], [9.814, 4.549, 20.09], [8.254, 3.561, 19.215], [2.905, 4.451, 22.255], [9.868, 9.843, 20.112], [2.912, 8.27, 23.776], [9.708, 8.251, 18.821], [9.912, 0.578, 23.734], [2.603, 2.979, 17.241], [0.808, 6.995, 18.885], [2.906, 3.019, 23.782], [2.911, 9.702, 22.251], [8.164, 0.604, 21.777], [4.659, 5.855, 21.77], [2.034, 9.08, 15.714], [1.156, 1.866, 23.354], [2.913, 0.578, 23.719], [5.045, 9.984, 18.069], [0.164, 1.572, 13.975], [6.638, 1.929, 19.707], [4.615, 4.345, 14.248], [6.408, 4.451, 22.257], [8.155, 3.327, 21.962], [1.155, 7.117, 23.354], [8.052, 9.603, 17.964], [9.544, 1.966, 19.901], [8.156, 5.854, 21.773], [1.144, 5.0, 19.433], [0.722, 2.332, 16.497], [2.847, 0.223, 19.936], [1.154, 0.608, 21.773], [1.432, 2.818, 19.019], [6.415, 9.703, 22.252], [8.006, 8.906, 15.999], [2.929, 0.992, 16.361], [1.748, 7.13, 16.841], [0.03, 3.489, 12.953], [3.907, 7.454, 16.519], [5.539, 6.022, 15.041], [8.27, 1.994, 17.749], [1.923, 6.845, 13.336], [8.046, 7.325, 14.83], [2.985, 4.72, 20.154], [9.472, 10.132, 15.078], [3.112, 4.746, 11.348], [9.359, 5.936, 15.714], [6.165, 9.376, 15.154], [9.34, 2.909, 16.342], [1.359, 5.113, 12.236], [0.894, 6.384, 15.047], [6.496, 7.498, 17.012], [6.128, 7.797, 13.724], [9.733, 7.849, 16.834], [4.171, 9.688, 16.196]]}, "structure_after_r2SCAN": {"cell_angstrom": [10.5, 10.5, 29.0], "elements": "O O Si O O O O Si O O O Si O O O Si O Si Si O O O O O O O Si O Si Si O O O Si O O Si O Si O Si O O O O Si O O Si O Si O O O O Si O O Si O O Si Si O O Si Si O Si Si O O O O Hf O O O O O O O O O Hf Hf O Hf Hf O O Hf O Hf O O O Hf O Hf Hf O O O O O O Hf Hf O O O Hf Hf O O Hf O Hf O O Hf O O O Hf O O O O Hf Hf O Hf O O O Hf O O O O Hf Hf O Lu Lu O O O Lu O O O Sc Lu O Sc O O O Lu O Lu", "tags": "10001001100001100100101100100110101011111001100111110011100001001111001122121112221222121112211211212121222122111212121122221221111222112111212111111111111111111111", "positions_angstrom": [[6.426, 8.976, 9.865], [10.329, 9.98, 5.435], [3.38, 1.358, 6.138], [6.757, 5.049, 8.332], [0.656, 9.37, 9.993], [6.169, 8.656, 5.635], [4.841, 9.188, 7.817], [3.624, 9.494, 12.003], [6.439, 3.097, 14.167], [3.032, 5.545, 5.21], [8.821, 7.913, 5.511], [7.364, 7.682, 6.178], [7.902, 3.769, 6.363], [8.545, 7.405, 10.1], [3.686, 1.978, 10.512], [0.332, 0.782, 6.254], [10.494, 8.426, 7.544], [4.397, 2.027, 9.041], [10.331, 9.633, 8.633], [9.469, 2.91, 8.359], [9.033, 4.69, 10.153], [4.723, 3.605, 8.959], [4.394, 5.834, 9.985], [5.532, 0.86, 9.152], [10.488, 4.592, 6.655], [1.016, 7.548, 5.244], [10.173, 3.625, 9.666], [3.54, 8.05, 5.873], [9.413, 3.357, 6.799], [5.565, 6.678, 16.58], [8.235, 1.158, 13.483], [0.295, 0.471, 7.857], [0.164, 2.795, 10.916], [10.304, 8.426, 5.913], [4.352, 8.449, 12.951], [1.853, 0.997, 5.818], [0.508, 9.141, 11.577], [8.253, 5.953, 12.256], [4.404, 1.824, 11.983], [8.219, 3.339, 12.234], [9.765, 0.624, 13.647], [9.912, 2.078, 5.931], [6.963, 6.157, 5.875], [6.427, 4.563, 10.836], [0.918, 4.578, 9.132], [3.625, 4.202, 5.976], [1.872, 6.428, 7.376], [2.039, 8.947, 12.14], [7.795, 8.497, 9.189], [3.991, 9.555, 10.414], [5.577, 4.894, 9.467], [10.188, 10.278, 12.327], [3.558, 1.579, 7.745], [3.666, 2.724, 5.287], [6.035, 1.682, 12.008], [5.163, 9.769, 9.293], [3.732, 0.497, 12.63], [4.324, 0.111, 5.671], [2.386, 6.914, 5.892], [5.187, 4.408, 6.344], [7.48, 7.823, 7.778], [8.692, 7.448, 11.724], [4.714, 9.126, 6.216], [2.556, 3.998, 7.2], [7.71, 8.532, 12.299], [7.955, 4.655, 11.318], [7.192, 2.293, 13.011], [4.004, 3.222, 12.677], [6.7, 4.818, 6.721], [1.29, 4.928, 7.612], [10.312, 7.717, 11.991], [8.765, 9.78, 9.009], [6.722, 6.166, 23.699], [1.472, 8.92, 21.938], [1.341, 0.44, 16.094], [1.464, 6.192, 21.747], [9.243, 4.768, 17.422], [0.918, 10.494, 17.94], [8.45, 7.706, 19.317], [4.976, 8.922, 21.927], [4.975, 0.947, 21.742], [6.723, 0.916, 23.694], [9.63, 4.274, 14.642], [3.22, 6.168, 23.693], [10.225, 10.04, 22.236], [8.47, 2.203, 23.331], [2.163, 5.175, 17.504], [8.471, 7.452, 23.329], [1.248, 1.209, 19.668], [3.649, 3.972, 15.532], [4.039, 5.763, 12.994], [4.972, 2.205, 23.325], [4.971, 3.671, 21.936], [5.063, 1.134, 19.497], [6.9, 4.84, 20.007], [10.222, 8.605, 23.763], [6.767, 10.171, 20.132], [8.411, 0.905, 19.448], [6.72, 8.607, 23.75], [5.133, 5.577, 19.56], [4.972, 7.457, 23.32], [5.243, 7.486, 19.338], [6.72, 3.357, 23.76], [4.39, 2.642, 18.418], [1.468, 3.668, 21.936], [10.219, 6.163, 23.699], [8.478, 8.917, 21.938], [6.734, 8.615, 18.864], [10.217, 4.787, 22.229], [10.219, 3.355, 23.756], [5.364, 5.432, 17.556], [10.122, 4.834, 20.056], [8.553, 3.839, 19.231], [3.219, 4.788, 22.229], [10.176, 10.137, 20.084], [3.225, 8.606, 23.75], [10.07, 8.554, 18.754], [10.225, 0.914, 23.708], [2.861, 3.142, 17.227], [1.133, 7.246, 18.821], [3.22, 3.356, 23.756], [3.225, 10.039, 22.225], [8.478, 0.941, 21.751], [4.973, 6.192, 21.743], [2.33, 9.242, 15.664], [1.47, 2.203, 23.328], [3.226, 0.915, 23.692], [5.364, 10.204, 18.02], [0.394, 1.745, 13.856], [6.932, 2.205, 19.686], [4.913, 4.425, 14.269], [6.722, 4.788, 22.23], [8.468, 3.664, 21.936], [1.469, 7.454, 23.327], [8.362, 9.881, 17.888], [9.861, 2.237, 19.861], [8.469, 6.191, 21.747], [1.453, 5.234, 19.394], [0.973, 2.456, 16.471], [3.155, 0.431, 19.93], [1.468, 0.945, 21.747], [1.739, 3.036, 19.0], [6.729, 10.04, 22.225], [8.294, 9.09, 15.972], [3.198, 1.166, 16.328], [2.068, 7.305, 16.819], [0.17, 3.646, 12.915], [4.238, 7.632, 16.436], [5.859, 6.107, 15.042], [8.555, 2.238, 17.747], [2.25, 6.93, 13.356], [8.328, 7.526, 14.749], [3.292, 5.013, 20.114], [9.782, 10.313, 15.07], [3.332, 4.773, 11.421], [9.63, 6.137, 15.69], [6.436, 9.561, 15.093], [9.606, 3.116, 16.353], [1.59, 5.203, 12.249], [1.183, 6.535, 15.039], [6.818, 7.681, 16.971], [6.356, 7.926, 13.752], [9.999, 8.058, 16.775], [4.477, 9.889, 16.161]]}, "run_times": ["melt and quench of 2 cells with the learned potential PET-MAD, 64 runs (164 atoms): 2,024 to 5,140 s each on 4 vCPUs (AMD EPYC, Intel Xeon).", "r²SCAN relaxation, 128 runs (164 atoms): 130 to 1,020 s each on 16 vCPUs (AMD EPYC, Intel Xeon).", "HSE06 single point, 4 runs (164 atoms): 425 to 596 s each on 16 vCPUs (AMD EPYC)."]}